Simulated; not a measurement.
{"formula": "Zr5P2S4", "space_group": "R-3m", "property": "optical response and colour of a metal", "method": {"name": "r²SCAN+rVV10", "program": "dft", "known_error": "In our tests on 21 metals, its reflectance near 633 nm missed the measured one by 4 percentage points in the median, but by 19 to 28 in copper, TiN and AuAl₂, and in an earlier test by 38 in VN."}, "notes": ["The spectrum is that of independent particles, without local fields or spin–orbit coupling. The free electrons' damping isn't calculated, but taken as 0.1 eV. The transitions between bands are smeared by 0.1 eV, and their lifetimes, which would smooth peaks and dips, are left out.", "A reflectance is a flat surface's at normal incidence, and the colour is that of its mirror reflection in daylight. They and ε are means over polarisations. The film is free-standing and has that mean ε, and the sunlight is AM1.5G. The sphere is far smaller than the wavelength, and a value for a range is a mean over photon energy.", "Local fields would change ε most for light polarised perpendicular to its layers.", "The lowest plasmon is taken as the first energy at which ε₁ rises through zero with an ε₂ under 2, or under 5 if that zero is sharp. The strongest peak of energy loss can lie far higher. Over 8 eV ε₁ often grazes zero, so the plasmon can be many eV wide, and another zero could have counted. Its energy hasn't been tested against measurement."], "structure": {"cell": {"a": 3.619, "c": 56.271}, "sites": [["Zr", "3a", 0, 0, 0], ["Zr", "6c", 0, 0, 0.0608], ["Zr", "6c", 0, 0, 0.4479], ["P", "6c", 0, 0, 0.2466], ["S", "6c", 0, 0, 0.1407], ["S", "6c", 0, 0, 0.3625]], "relaxed_in": "r²SCAN+rVV10", "starting_structure": "a guess, made by putting other elements into another crystal's structure, and relaxing or resizing it with learned potentials"}, "values": {"unscreened_plasma_energy_of_free_electrons_eV": 2.14, "least_unscreened_plasma_energy_over_polarisations_eV": 0.79, "polarisation_of_plasmon_and_onset": "across c", "lowest_plasmon_eV": 19.61, "interband_onset_eV": null, "reflectance_percent": {"450 nm": 40, "550 nm": 56, "633 nm": 63, "650 nm": 62}, "permittivity_at_633_nm": {"ε1": -8.3, "ε2": 24}, "interband_ε2": {"0.5 eV": 59, "0.75 eV": 29, "1 eV": 22, "1.25 eV": 28, "1.5 eV": 30, "2 eV": 21, "3 eV": 6.9, "5 eV": 7.2}, "plasmonic_quality_−ε1/ε2_at_633_nm": 0.35, "colour_CIELAB": {"L*": 80, "a*": 0, "b*": 16, "C*": 16}, "sunlight_absorbed_by_an_opaque_piece_percent": 45, "daylight_through_a_10_nm_film_percent": 31, "width_of_hyperbolic_range_eV": 0.0, "absorption_of_a_small_sphere_in_water_um2_per_um3": {"400 to 700 nm": 23, "700 to 1350 nm": 4.4}, "mean_interband_ε2_from_800_to_2500_nm": 30}, "ground_state": {"method": "r²SCAN+rVV10", "program": "dft", "energy_above_hull_meV_per_atom": 84, "magnetic_order": "none"}, "notes_on_the_results": {"notes": ["The free electrons' plasma energy is 2.14 eV (2.6 across c and 0.8 along c). The plasmon is given for light polarised across c, where the crystal conducts best. That polarisation's ε₁ first rises through zero at 0.91 eV, but with an ε₂ of 20 that is too damped to count as a plasmon. The lowest zero that is sharp, or has little loss, is the plasmon at 19.61 eV.", "Up to 8 eV, the mean ε₂ of the transitions between bands has local peaks of 31 at 1.4 eV, 8.4 at 3.7 eV and 8.5 at 5.5 eV. For light polarised across c, the ε₂ of the transitions between bands is already over 1 at 0.3 eV, the lowest energy that is looked at, so no onset is given. A clear window, in which it stays under 1 just above the plasmon, is looked for only where the plasmon lies under 5 eV.", "At 633 nm, depending on the polarisation, it reflects 59% across c and 69% along c, a contrast of 10 points.", "Between 0.5 and 5 eV, a small sphere of it in water absorbs with its most prominent peak at 2.68 eV, where its cross-section for each volume is 34 μm² per μm³ and ε is −2.1 + 5.9i for the polarisation that absorbs most. By 5 eV that cross-section has risen further, to 41. The sphere's plasmon needs ε₁ near −3.5 and a small ε₂.", "From 0.3 eV, the lowest energy that is looked at, to 0.91 eV, ε₁ is negative for one polarisation and positive for another, and that is the widest of several such stretches. But to count as hyperbolic it has to be larger in size than ε₂ in both, and no such range is 0.05 eV wide. Within that stretch it comes nearest at 0.64 eV, where ε is −23 + 43i across c and 34 + 31i along c."]}, "run_times": {"this_property": ["r²SCAN+rVV10 single point with independent-particle optics (11 atoms, 361 k-points, 135 bands, k·p interpolation between the k-points): 1.8 min on 4 vCPUs (Intel Xeon)."]}}